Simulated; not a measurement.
{"formula": "W3Al", "space_group": "Pm-3n", "property": "surface energy and work function", "of": {"face": "(1 0 0)", "terminations": ["W, with W2Al at 1.24 Å beneath it as cut", "W2Al, with W at 1.24 Å beneath it as cut"]}, "method": {"name": "r²SCAN on a slab", "program": "dft", "known_error": "In our r²SCAN tests, work functions were 0.2 eV too low on average and up to 0.7 (37 faces of 16 crystals), and five elements' mean surface energies within 21% of measurement; compounds' are untested."}, "notes": ["The surface stress is rough: in our test on one face of a metal, it went from 0.8 to 1.9 N/m with the mesh and the thickness.", "The cut breaks 36.4 W–W (2.49 to 3.04 Å) and 24.3 W–Al (2.78 Å) bonds per nm², for the two new faces together.", "The slab's two sides differ, so its energy and stress are their means, and any pair of numbers is in the order of the terminations.", "The slab is bare and stoichiometric. A learned potential (PET-OMat) chose its cut and starting positions, from which r²SCAN relaxed it, with its middle held. A reconstruction may have been missed, and no other thickness was tried.", "The values leave out spin–orbit coupling."], "values": {"mean_surface_energy_J_per_m2": 3.27, "work_function_eV": [4.21, 4.79], "mean_tensile_surface_stress_averaged_over_directions_N_per_m": 2.8, "outer_atoms_move_out_from_slab_middle_A": [{"W": -0.12}, {"W": -0.23, "Al": 0.09}]}, "structure": {"cell": {"a": 4.972}, "sites": [["W", "6c", 0.25, 0, 0.5], ["Al", "2a", 0, 0, 0]], "relaxed_in": "r²SCAN", "starting_structure": "a calculated one from the Alexandria database", "slab": {"atoms": 24, "thickness_A": 14.9, "surface_cell": {"a": 4.97, "b": 4.97, "gamma": 90.0}}}, "ground_state": {"method": "r²SCAN", "program": "dft", "energy_above_hull_meV_per_atom": 0, "magnetic_order": "none"}, "notes_on_the_results": {"notes": ["Another cut of this face gives 3.22 J/m²."]}, "run_times": {"this_property": ["The learned potential PET-OMat, first guess at the structure, which DFT may not use (8 atoms): 9 s on 4 vCPUs (AMD EPYC).", "The learned potential PET-OMat, screening and relaxations of candidate slabs, 3 runs (at most 112 atoms): from 46 s (1 face) to 2.9 min (8 faces) on 16 vCPUs (AMD EPYC), summing to 4.7 min.", "r²SCAN relaxation in a fixed cell, 5 runs (cell with vacuum): from 44 s (48 atoms, 36 k-points, 7 steps) to 1.9 min (48 atoms, 30 k-points, 6 steps) on 16 vCPUs, summing to 6.7 min.", "r²SCAN single point, 6 runs: from 16 s (16 atoms, 896 k-points) to 1.7 min (48 atoms, 56 k-points, cell with vacuum) on 16 vCPUs, summing to 5.0 min.", "r²SCAN single point, 3 runs (8 atoms): from 24 s (1,694 k-points) to 63 s (1,792 k-points) on 4 vCPUs (Intel Xeon), summing to 2.4 min.", "Together these used 4.6 vCPU-hours.", "These runs were for 5 cuts of its faces together."]}}